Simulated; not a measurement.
{"film": "hydrogenated amorphous silicon nitride (SiN:H) with 20% H", "gas": "H₂", "bond": "Si–H", "reaction": "Si–H + H₂ → Si–H + H₂, an exchange, whose energy is zero unless the film ends in another form", "method": "Plane-wave PAW DFT in VASP 6.6.1, at Γ, in fixed periodic cells with one molecule and no spin. The learned potential PET-MAD, with D3(BJ), proposed paths from each bond's roomiest sides, chose the bonds that DFT repeats, and chose the optimiser's steps. r²SCAN+rVV10 converged every minimum and saddle on its own forces at 400 eV, and relaxed down both sides of each saddle. Vibrations, and the energies that an outcome or a doubt quotes, are also at those settings. The other energies are single points at those structures, at 600 eV and with harder PAW datasets for most non-metals, in r²SCAN+rVV10, r²SCAN, rev-vdW-DF2 and PBE0-D3(BJ), of which the last three may prefer other structures. The top and the products were also tried as a triplet and with opposed spins, in r²SCAN+rVV10.", "cells": "The film is modelled by 5 periodic cells, with no surface, which were chosen from 12 for a low energy and a wide gap. Each was built from chosen groups, with no dangling bond, by Wooten, Winer and Weaire's bond switching on our own rough springs, at a chosen 2.5 g/cm³, so its chemistry is assumed, and a deposited film has more defects. The learned potential PET-MAD-S 1.6 then relaxed each, with or without a brief anneal, and kept whichever of 40 or more local disturbances lowered it, and r²SCAN+rVV10 relaxed it to zero stress. Relaxing them left one twofold N, in the fourth. This record uses 5 of them, with their atoms relaxed again in VASP.", "atoms_in_a_cell": {"Si": 44, "N": 62, "H": 26}, "check_against_measurements": "These reactions missed our check against the literature, which is thin, and covers only H₂O and H₂ at Si–O, Ge–O, Si–Si and Si–N. With zero-point energies, r²SCAN+rVV10's lowest energies of reaction were 0.5 to 1.6 eV under four measured enthalpies, in silica, a sodium silicate and amorphous silicon, with one sign right. That mean error of 1.1 eV, or 530% of their size, misses both our first mark of 35% and the looser 0.3 eV that replaced it. Looking afterwards, we found each measured value between our lowest and typical ones, so these quickly made cells' most strained bonds are probably weaker than those that such measurements see. Only two of three measured orders were right, as H₂ came out harder to free from silicon than from its nitride. Two barriers met their mark of 25% on average, which says little: H₂'s release from silicon was 36% too high, and SiO₂'s typical barrier for H₂O matched a value that a model only extrapolates from the growth of cracks.", "known_errors": "In 14 such reactions of small molecules, all four functionals put the top too low against CCSD(T), by 0.16 to 0.23 eV on average (12 to 18%). So their agreement doesn't bound the error, and a rate may be 10³ to 10⁴ times too high at 25 °C, though tunnelling would raise the true one. Their energies of reaction were 0.03 to 0.05 eV off (4 to 8%). At 26 bonds in films, none of them a sulphide or selenide, our second DFT code agreed in r²SCAN+rVV10 to about 0.01 eV (1 to 2%). So did a 2×2×2 mesh, but for In₂O₃ and silicon's Si–Si, where it was 0.05 to 0.08 eV higher (3 to 13%). The search can miss the molecule's lowest pose near a bond, which leaves a barrier too low. The rest is by the learned potential. In a cell twice as wide, tops moved by 0.05 eV on average (3%) and products by 0.08 eV (13%), mostly down. The choice of random bonds leaves a typical value unsure by about 0.2 eV (11% of a top, and 27% of an energy of reaction), and a lowest value depends on these cells' few most strained bonds. In eight cases of silicon's compounds with no metal, a search with twice the effort moved no lowest or median top or energy of reaction by over 0.07 eV (7% of their mean size).", "definitions": "The molecule H–Y splits across one of the film's bonds M–X, to give M–Y and X–H. Here M is Si, X is H, and Y is the molecule's other H. Energies over the free gas include the strain of making room in a cell of fixed volume, which a surface would spare, and which can outweigh the bonds' own energies in a dense film or for a large molecule. The molecule reacts alone, inside the film. A second molecule, a surface, a charge or a radical can lower the barrier greatly. Other reactions, as where H goes to an atom that isn't bonded to M, weren't searched, and may be easier or end lower. These products too may lie lower once they have moved further apart. The top is the path's highest saddle, and the barrier counts from the lowest minimum found before it, which is usually the intact molecule near the bond or bound to M. Its way through the film to that minimum isn't included, and may be the slower step. The potential also proposed other forms of the molecule and of the products near the path's two ends, and the ways between those and the path weren't followed. The energy of reaction is that of the products' lowest form found, with the molecule that leaves taken to the gas. Where the film relaxed lower once the gas was taken away, energies count from that. Rates are for one bond, by harmonic transition-state theory, with no tunnelling or back reaction. Only the molecule, M, X and X's own H vibrate, none more softly than 60 cm⁻¹. A prefactor goes with the barrier as given, and so holds the zero-point term. The rate at 1 bar is the rate once there times the chance that a molecule is there, in equilibrium with an ideal gas, and free energies have each gas at 1 bar. The film needn't last at these temperatures.", "search": "The cells have 40 such bonds. The potential searched 40 at random. At the random ones it found a saddle at 40. Those counts aren't DFT's.", "summary_eV": {"the lowest top over the free gas": {"r²SCAN+rVV10": 1.7, "r²SCAN": 1.79, "rev-vdW-DF2": 1.78, "PBE0-D3(BJ)": 1.6}, "the barrier at the bond with the lowest top": {"r²SCAN+rVV10": 1.86, "r²SCAN": 1.86, "rev-vdW-DF2": 1.97, "PBE0-D3(BJ)": 1.8}, "the lowest energy of reaction": {"r²SCAN+rVV10": 0.0, "r²SCAN": 0.0, "rev-vdW-DF2": 0.0, "PBE0-D3(BJ)": 0.0, "note": "This is an exchange, so its energy is only that of the film's ending in another form."}, "a typical top over the free gas": {"r²SCAN+rVV10": 2.6, "r²SCAN": 2.72, "rev-vdW-DF2": 2.58, "PBE0-D3(BJ)": 2.53, "note": "It's over 3 bonds. A doubt at one of them: The path's stretches weren't all joined by saddles' own descents, so it may have a further hump."}, "a typical barrier": {"r²SCAN+rVV10": 2.46, "r²SCAN": 2.46, "rev-vdW-DF2": 2.4, "PBE0-D3(BJ)": 2.45, "note": "It's over 3 bonds. A doubt at one of them: The path's stretches weren't all joined by saddles' own descents, so it may have a further hump."}, "a typical energy of reaction": {"r²SCAN+rVV10": 0.0, "r²SCAN": 0.0, "rev-vdW-DF2": 0.0, "PBE0-D3(BJ)": 0.0, "note": "It's over 3 bonds. This is an exchange, so its energy is only that of the film's ending in another form."}}, "methods_agree_on": {"the order of the bonds' tops": true, "the order of their energies of reaction": true}, "bonds": [{"cell": 1, "atoms_M_and_X": [30, 112], "chosen_for": "being typical", "outcome": "The path has one saddle. The barrier counts from another minimum of the molecule's, which lies 1.55 eV under the path's start.", "over_the_free_gas_and_the_bare_film_eV": {"before the top": {"r²SCAN+rVV10": -0.04, "r²SCAN": 0.07, "rev-vdW-DF2": -0.02, "PBE0-D3(BJ)": -0.09}, "top": {"r²SCAN+rVV10": 2.62, "r²SCAN": 2.74, "rev-vdW-DF2": 2.61, "PBE0-D3(BJ)": 2.55}, "products": {"r²SCAN+rVV10": 0.0, "r²SCAN": 0.0, "rev-vdW-DF2": 0.0, "PBE0-D3(BJ)": 0.0}}, "barrier_eV": {"r²SCAN+rVV10": 2.66, "r²SCAN": 2.67, "rev-vdW-DF2": 2.63, "PBE0-D3(BJ)": 2.63}, "r²SCAN+rVV10": {"zero-point_energies_to_add_eV": {"before the top": 0.09, "top": 0.12, "products": 0.0}, "top's_imaginary_wavenumber_with_the_rest_of_the_film_held_per_cm": 1254, "bare_film": {"M's_neighbours_Å": "H 1.47, N 1.73, N 1.74, N 1.83", "X's_neighbours_Å": "Si 1.47", "distances_Å": {"M–X": 1.47}, "Bader_charges": {"M": 2.97, "X": -0.68}, "gap_at_Γ_eV": {"r²SCAN+rVV10": 4.2, "PBE0-D3(BJ)": 6.01}}, "before the top": {"distances_Å": {"M–X": 1.47, "M–Y": 3.92, "Y–H": 0.75, "X–H": 2.14}, "Bader_charges": {"M": 2.98, "X": -0.68, "Y": -0.01, "H": 0.0}, "Y's_neighbours_Å": "H 0.75", "gap_at_Γ_eV": {"r²SCAN+rVV10": 4.25, "PBE0-D3(BJ)": 6.06}}, "top": {"distances_Å": {"M–X": 1.72, "M–Y": 1.71, "Y–H": 1.0, "X–H": 1.06}, "Bader_charges": {"M": 3.01, "X": -0.45, "Y": -0.43, "H": 0.1}, "other_bonds_changed": {"made": {"Si(M)–H(H)": 1}}, "gap_at_Γ_eV": {"r²SCAN+rVV10": 3.87, "PBE0-D3(BJ)": 5.58}}, "products": {"distances_Å": {"M–Y": 1.47}, "Bader_charges": {"M": 2.97, "Y": -0.68}, "Y's_neighbours_Å": "Si 1.47", "gap_at_Γ_eV": {"r²SCAN+rVV10": 4.2, "PBE0-D3(BJ)": 6.01}}, "atoms_about_M_at_the_top_Å": "Si(M) 0.00 0.00 0.00; H(H) 1.49 0.66 -0.02; H(Y) 1.16 0.88 0.89; H(X) 1.39 0.24 -1.00; N -0.82 1.45 -0.52; N -0.68 -0.23 1.61; N -0.41 -1.27 -1.30; H 1.47 -1.44 0.29; Si -2.23 0.82 -1.30; Si -0.27 -0.47 -2.84; Si 2.54 -1.21 1.32; Si 0.21 -0.01 3.12; Si -0.41 3.11 -0.04; H 0.97 0.31 -3.01; N 1.66 -0.90 2.79; N -0.43 2.95 1.67; H 0.29 2.32 -2.54; N 3.53 0.12 0.93; H 1.93 3.27 -0.20; H 2.75 -0.39 -2.64; Si 1.04 2.87 2.56; N 2.57 2.53 1.86; N 0.62 1.62 3.69; H 4.12 0.18 0.10; Si 3.68 1.24 2.21", "rates": {"25 °C": {"log10_prefactor_per_s": 11.6, "log10_rate_once_there_per_s": -33.4, "log10_rate_at_1_bar_per_s": -38.9, "its_range_over_the_methods": [-40.8, -37.6], "free_energy_of_reaction_eV": 0.0}, "400 °C": {"log10_prefactor_per_s": 11.4, "log10_rate_once_there_per_s": -8.5, "log10_rate_at_1_bar_per_s": -13.7, "its_range_over_the_methods": [-14.5, -13.1], "free_energy_of_reaction_eV": 0.0}, "900 °C": {"log10_prefactor_per_s": 11.2, "log10_rate_once_there_per_s": -0.2, "log10_rate_at_1_bar_per_s": -5.1, "its_range_over_the_methods": [-5.6, -4.8], "free_energy_of_reaction_eV": 0.0}}}}, {"cell": 2, "atoms_M_and_X": [25, 109], "chosen_for": "a low top", "outcome": "The path has one saddle.", "over_the_free_gas_and_the_bare_film_eV": {"before the top": {"r²SCAN+rVV10": -0.04, "r²SCAN": 0.06, "rev-vdW-DF2": -0.01, "PBE0-D3(BJ)": -0.1}, "top": {"r²SCAN+rVV10": 2.07, "r²SCAN": 2.18, "rev-vdW-DF2": 2.11, "PBE0-D3(BJ)": 2.06}, "products": {"r²SCAN+rVV10": 0.0, "r²SCAN": 0.0, "rev-vdW-DF2": 0.0, "PBE0-D3(BJ)": 0.0}}, "barrier_eV": {"r²SCAN+rVV10": 2.12, "r²SCAN": 2.12, "rev-vdW-DF2": 2.12, "PBE0-D3(BJ)": 2.15}, "r²SCAN+rVV10": {"zero-point_energies_to_add_eV": {"before the top": 0.11, "top": 0.11, "products": 0.0}, "top's_imaginary_wavenumber_with_the_rest_of_the_film_held_per_cm": 1166, "bare_film": {"M's_neighbours_Å": "H 1.49, N 1.69, N 1.79, N 1.79", "X's_neighbours_Å": "Si 1.49", "distances_Å": {"M–X": 1.49}, "Bader_charges": {"M": 3.0, "X": -0.69}, "gap_at_Γ_eV": {"r²SCAN+rVV10": 4.42, "PBE0-D3(BJ)": 6.19}}, "before the top": {"distances_Å": {"M–X": 1.49, "M–Y": 3.93, "Y–H": 0.75, "X–H": 3.63}, "Bader_charges": {"M": 3.0, "X": -0.69, "Y": -0.05, "H": 0.03}, "Y's_neighbours_Å": "H 0.75", "gap_at_Γ_eV": {"r²SCAN+rVV10": 4.49, "PBE0-D3(BJ)": 6.2}}, "top": {"distances_Å": {"M–X": 1.75, "M–Y": 1.68, "Y–H": 1.16, "X–H": 0.98}, "Bader_charges": {"M": 3.05, "X": -0.35, "Y": -0.5, "H": 0.08}, "other_bonds_changed": {"made": {"Si(M)–H(H)": 1}}, "gap_at_Γ_eV": {"r²SCAN+rVV10": 4.37, "PBE0-D3(BJ)": 6.12}}, "products": {"distances_Å": {"M–Y": 1.49}, "Bader_charges": {"M": 3.0, "Y": -0.69}, "Y's_neighbours_Å": "Si 1.49", "gap_at_Γ_eV": {"r²SCAN+rVV10": 4.42, "PBE0-D3(BJ)": 6.19}}, "atoms_about_M_at_the_top_Å": "Si(M) 0.00 0.00 0.00; H(H) -1.61 0.08 0.24; H(Y) -1.08 0.38 1.23; N 0.68 -0.40 -1.55; H(X) -1.60 -0.17 -0.70; N 0.34 -1.42 1.01; N 0.33 1.75 -0.01; H -0.10 -1.26 1.92; H 0.01 -0.95 -2.11; H 0.29 2.17 0.92; H -3.33 2.29 0.16; H -2.76 0.00 2.97; H -0.71 0.09 4.10; H -3.84 -0.89 1.51; H -4.11 -0.31 -1.09", "rates": {"25 °C": {"log10_prefactor_per_s": 12.3, "log10_rate_once_there_per_s": -23.4, "log10_rate_at_1_bar_per_s": -29.2, "its_range_over_the_methods": [-31.0, -29.0], "free_energy_of_reaction_eV": 0.0}, "400 °C": {"log10_prefactor_per_s": 12.0, "log10_rate_once_there_per_s": -3.8, "log10_rate_at_1_bar_per_s": -9.3, "its_range_over_the_methods": [-10.1, -9.2], "free_energy_of_reaction_eV": 0.0}, "900 °C": {"log10_prefactor_per_s": 11.8, "log10_rate_once_there_per_s": 2.7, "log10_rate_at_1_bar_per_s": -2.5, "its_range_over_the_methods": [-2.9, -2.4], "free_energy_of_reaction_eV": 0.0}}}}, {"cell": 2, "atoms_M_and_X": [37, 110], "chosen_for": "being typical", "outcome": "The path has one saddle.", "over_the_free_gas_and_the_bare_film_eV": {"before the top": {"r²SCAN+rVV10": -0.05, "r²SCAN": 0.06, "rev-vdW-DF2": -0.01, "PBE0-D3(BJ)": -0.1}, "top": {"r²SCAN+rVV10": 2.52, "r²SCAN": 2.63, "rev-vdW-DF2": 2.56, "PBE0-D3(BJ)": 2.45}, "products": {"r²SCAN+rVV10": 0.0, "r²SCAN": 0.0, "rev-vdW-DF2": 0.0, "PBE0-D3(BJ)": 0.0}}, "barrier_eV": {"r²SCAN+rVV10": 2.57, "r²SCAN": 2.57, "rev-vdW-DF2": 2.57, "PBE0-D3(BJ)": 2.54}, "r²SCAN+rVV10": {"zero-point_energies_to_add_eV": {"before the top": 0.11, "top": 0.11, "products": 0.0}, "top's_imaginary_wavenumber_with_the_rest_of_the_film_held_per_cm": 1217, "bare_film": {"M's_neighbours_Å": "H 1.48, N 1.70, N 1.72, N 1.72", "X's_neighbours_Å": "Si 1.48", "distances_Å": {"M–X": 1.48}, "Bader_charges": {"M": 2.99, "X": -0.67}, "gap_at_Γ_eV": {"r²SCAN+rVV10": 4.42, "PBE0-D3(BJ)": 6.19}}, "before the top": {"distances_Å": {"M–X": 1.48, "M–Y": 4.54, "Y–H": 0.75, "X–H": 3.17}, "Bader_charges": {"M": 2.99, "X": -0.67, "Y": 0.03, "H": -0.05}, "Y's_neighbours_Å": "H 0.75", "gap_at_Γ_eV": {"r²SCAN+rVV10": 4.49, "PBE0-D3(BJ)": 6.2}}, "top": {"distances_Å": {"M–X": 1.72, "M–Y": 1.67, "Y–H": 1.13, "X–H": 0.99}, "Bader_charges": {"M": 3.07, "X": -0.35, "Y": -0.5, "H": 0.07}, "other_bonds_changed": {"made": {"Si(M)–H(H)": 1}}, "gap_at_Γ_eV": {"r²SCAN+rVV10": 4.14, "PBE0-D3(BJ)": 5.87}}, "products": {"distances_Å": {"M–Y": 1.48}, "Bader_charges": {"M": 2.99, "Y": -0.67}, "Y's_neighbours_Å": "Si 1.48", "gap_at_Γ_eV": {"r²SCAN+rVV10": 4.42, "PBE0-D3(BJ)": 6.19}}, "atoms_about_M_at_the_top_Å": "Si(M) 0.00 0.00 0.00; H(H) -0.48 -1.41 -0.60; H(Y) -1.15 -1.17 0.27; N -1.08 1.18 -0.62; N 0.28 -0.15 1.68; N 1.51 0.73 -0.41; H(X) 0.26 -1.18 -1.23; Si -2.72 0.67 -0.40; Si 2.08 1.76 0.89; Si -0.18 1.23 2.59; Si 1.90 -0.74 2.06; Si 1.95 0.76 -2.04; H 2.33 -1.97 0.12; H -1.62 -1.30 2.41; N -3.04 -0.87 -1.03; H -2.94 -1.62 -0.37; N 2.01 -0.78 -2.89; H -1.24 -3.67 -1.86; N -0.41 -1.40 -4.13", "rates": {"25 °C": {"log10_prefactor_per_s": 12.2, "log10_rate_once_there_per_s": -31.2, "log10_rate_at_1_bar_per_s": -36.9, "its_range_over_the_methods": [-38.8, -35.7], "free_energy_of_reaction_eV": 0.0}, "400 °C": {"log10_prefactor_per_s": 12.0, "log10_rate_once_there_per_s": -7.2, "log10_rate_at_1_bar_per_s": -12.7, "its_range_over_the_methods": [-13.5, -12.1], "free_energy_of_reaction_eV": 0.0}, "900 °C": {"log10_prefactor_per_s": 11.8, "log10_rate_once_there_per_s": 0.8, "log10_rate_at_1_bar_per_s": -4.5, "its_range_over_the_methods": [-4.9, -4.1], "free_energy_of_reaction_eV": 0.0}}}}, {"cell": 3, "atoms_M_and_X": [19, 111], "chosen_for": "being typical", "outcome": "The path has one saddle. The barrier counts from another minimum of the molecule's, which lies 0.62 eV under the path's start.", "over_the_free_gas_and_the_bare_film_eV": {"before the top": {"r²SCAN+rVV10": 0.51, "r²SCAN": 0.63, "rev-vdW-DF2": 0.56, "PBE0-D3(BJ)": 0.43}, "top": {"r²SCAN+rVV10": 2.66, "r²SCAN": 2.78, "rev-vdW-DF2": 2.58, "PBE0-D3(BJ)": 2.59}, "products": {"r²SCAN+rVV10": 0.0, "r²SCAN": 0.0, "rev-vdW-DF2": 0.0, "PBE0-D3(BJ)": 0.0}}, "barrier_eV": {"r²SCAN+rVV10": 2.14, "r²SCAN": 2.14, "rev-vdW-DF2": 2.02, "PBE0-D3(BJ)": 2.16}, "r²SCAN+rVV10": {"zero-point_energies_to_add_eV": {"before the top": 0.16, "top": 0.16, "products": 0.0}, "top's_imaginary_wavenumber_with_the_rest_of_the_film_held_per_cm": 547, "bare_film": {"M's_neighbours_Å": "H 1.45, N 1.74, N 1.75, N 1.75", "X's_neighbours_Å": "Si 1.45", "distances_Å": {"M–X": 1.45}, "Bader_charges": {"M": 2.98, "X": -0.67}, "gap_at_Γ_eV": {"r²SCAN+rVV10": 3.98, "PBE0-D3(BJ)": 5.71}}, "before the top": {"distances_Å": {"M–X": 1.46, "M–Y": 3.39, "Y–H": 0.74, "X–H": 2.46}, "Bader_charges": {"M": 2.98, "X": -0.67, "Y": 0.0, "H": -0.03}, "Y's_neighbours_Å": "H 0.74", "gap_at_Γ_eV": {"r²SCAN+rVV10": 4.04, "PBE0-D3(BJ)": 5.76}}, "top": {"distances_Å": {"M–X": 1.69, "M–Y": 1.54, "Y–H": 1.89, "X–H": 0.9}, "Bader_charges": {"M": 2.94, "X": -0.44, "Y": -0.67, "H": 0.3}, "gap_at_Γ_eV": {"r²SCAN+rVV10": 3.92, "PBE0-D3(BJ)": 5.55}}, "products": {"distances_Å": {"M–Y": 1.45}, "Bader_charges": {"M": 2.98, "Y": -0.67}, "Y's_neighbours_Å": "Si 1.45", "gap_at_Γ_eV": {"r²SCAN+rVV10": 3.98, "PBE0-D3(BJ)": 5.71}}, "atoms_about_M_at_the_top_Å": "Si(M) 0.00 0.00 0.00; H(Y) -1.48 0.26 -0.32; H(X) 0.10 1.00 -1.36; N 0.00 1.11 1.37; N -0.63 -1.51 0.67; N 1.83 -0.15 -0.28; H(H) -0.43 1.66 -1.03; H -1.89 0.28 -1.58; H 0.21 -0.95 -2.65; Si 0.14 0.19 2.82; Si -1.93 -1.17 1.84; N -1.24 2.65 -0.37; Si 2.62 -0.67 1.21; H 0.62 -2.48 -1.54; Si -0.21 2.80 1.02; H -2.10 2.13 -0.14; H 1.62 2.43 -1.25; Si 2.75 0.55 -1.64; N -2.15 0.09 -2.58; N 1.89 1.96 -2.12; H -2.91 -1.20 -1.55; N -3.19 0.11 2.01; H 0.10 0.87 -3.70; N 1.18 3.61 0.39; Si -1.55 3.85 -1.57; N -1.92 2.93 -3.00", "rates": {"25 °C": {"log10_prefactor_per_s": 12.7, "log10_rate_once_there_per_s": -23.5, "log10_rate_at_1_bar_per_s": -40.0, "its_range_over_the_methods": [-42.1, -38.7], "free_energy_of_reaction_eV": 0.0}, "400 °C": {"log10_prefactor_per_s": 12.5, "log10_rate_once_there_per_s": -3.5, "log10_rate_at_1_bar_per_s": -14.3, "its_range_over_the_methods": [-15.2, -13.7], "free_energy_of_reaction_eV": 0.0}, "900 °C": {"log10_prefactor_per_s": 12.3, "log10_rate_once_there_per_s": 3.1, "log10_rate_at_1_bar_per_s": -5.6, "its_range_over_the_methods": [-6.1, -5.2], "free_energy_of_reaction_eV": 0.0}}}, "doubts": ["Some of these results are doubtful; see the notes after them."], "notes_on_the_results": {"doubts": ["The path's stretches weren't all joined by saddles' own descents, so it may have a further hump."]}}, {"cell": 4, "atoms_M_and_X": [13, 113], "chosen_for": "low products", "outcome": "The path has one saddle.", "over_the_free_gas_and_the_bare_film_eV": {"before the top": {"r²SCAN+rVV10": -0.14, "r²SCAN": -0.06, "rev-vdW-DF2": -0.17, "PBE0-D3(BJ)": -0.17}, "top": {"r²SCAN+rVV10": 2.41, "r²SCAN": 2.52, "rev-vdW-DF2": 2.42, "PBE0-D3(BJ)": 2.42}, "products": {"r²SCAN+rVV10": 0.0, "r²SCAN": 0.0, "rev-vdW-DF2": 0.0, "PBE0-D3(BJ)": 0.0}}, "barrier_eV": {"r²SCAN+rVV10": 2.55, "r²SCAN": 2.58, "rev-vdW-DF2": 2.6, "PBE0-D3(BJ)": 2.6}, "r²SCAN+rVV10": {"zero-point_energies_to_add_eV": {"before the top": 0.04, "top": 0.1, "products": 0.0}, "top's_imaginary_wavenumber_with_the_rest_of_the_film_held_per_cm": 1307, "bare_film": {"M's_neighbours_Å": "H 1.47, N 1.72, N 1.75, N 1.85", "X's_neighbours_Å": "Si 1.47", "distances_Å": {"M–X": 1.47}, "Bader_charges": {"M": 2.96, "X": -0.66}, "gap_at_Γ_eV": {"r²SCAN+rVV10": 4.0, "PBE0-D3(BJ)": 5.73}}, "before the top": {"distances_Å": {"M–X": 1.47, "M–Y": 4.05, "Y–H": 0.75, "X–H": 3.31}, "Bader_charges": {"M": 2.96, "X": -0.66, "Y": -0.02, "H": 0.02}, "Y's_neighbours_Å": "H 0.75", "gap_at_Γ_eV": {"r²SCAN+rVV10": 4.16, "PBE0-D3(BJ)": 5.87}}, "top": {"distances_Å": {"M–X": 1.72, "M–Y": 1.65, "Y–H": 1.16, "X–H": 0.99}, "Bader_charges": {"M": 3.01, "X": -0.36, "Y": -0.51, "H": 0.08}, "other_bonds_changed": {"made": {"Si(M)–H(H)": 1}}, "gap_at_Γ_eV": {"r²SCAN+rVV10": 3.9, "PBE0-D3(BJ)": 5.62}}, "products": {"distances_Å": {"M–Y": 1.47}, "Bader_charges": {"M": 2.96, "Y": -0.66}, "Y's_neighbours_Å": "Si 1.47", "gap_at_Γ_eV": {"r²SCAN+rVV10": 4.0, "PBE0-D3(BJ)": 5.73}}, "atoms_about_M_at_the_top_Å": "Si(M) 0.00 0.00 0.00; H(H) 0.27 -1.41 0.71; H(Y) 1.11 -0.67 1.02; N -0.53 1.19 1.12; H(X) -0.56 -1.61 0.22; N 1.21 0.35 -1.20; N -1.65 -0.05 -1.08; N -0.30 2.51 -1.14; Si -0.30 2.85 0.52; Si -1.71 1.65 -1.72; Si -2.05 0.83 1.94; Si 1.23 2.00 -1.82; H 1.26 -2.83 0.05; H -0.83 -3.38 -1.06; H -0.16 -3.00 2.88", "rates": {"25 °C": {"log10_prefactor_per_s": 9.8, "log10_rate_once_there_per_s": -33.4, "log10_rate_at_1_bar_per_s": -34.8, "its_range_over_the_methods": [-36.6, -34.8], "free_energy_of_reaction_eV": 0.0}, "400 °C": {"log10_prefactor_per_s": 9.7, "log10_rate_once_there_per_s": -9.4, "log10_rate_at_1_bar_per_s": -11.7, "its_range_over_the_methods": [-12.5, -11.7], "free_energy_of_reaction_eV": 0.0}, "900 °C": {"log10_prefactor_per_s": 9.5, "log10_rate_once_there_per_s": -1.5, "log10_rate_at_1_bar_per_s": -3.8, "its_range_over_the_methods": [-4.3, -3.8], "free_energy_of_reaction_eV": 0.0}}}}, {"cell": 4, "atoms_M_and_X": [25, 108], "chosen_for": "a low top", "outcome": "The path has one saddle. The barrier counts from another minimum of the molecule's, which lies 0.03 eV under the path's start.", "over_the_free_gas_and_the_bare_film_eV": {"before the top": {"r²SCAN+rVV10": -0.16, "r²SCAN": -0.07, "rev-vdW-DF2": -0.19, "PBE0-D3(BJ)": -0.19}, "top": {"r²SCAN+rVV10": 1.7, "r²SCAN": 1.79, "rev-vdW-DF2": 1.78, "PBE0-D3(BJ)": 1.6}, "products": {"r²SCAN+rVV10": 0.0, "r²SCAN": 0.0, "rev-vdW-DF2": 0.0, "PBE0-D3(BJ)": 0.0}}, "barrier_eV": {"r²SCAN+rVV10": 1.86, "r²SCAN": 1.86, "rev-vdW-DF2": 1.97, "PBE0-D3(BJ)": 1.8}, "r²SCAN+rVV10": {"zero-point_energies_to_add_eV": {"before the top": 0.04, "top": 0.13, "products": 0.0}, "top's_imaginary_wavenumber_with_the_rest_of_the_film_held_per_cm": 608, "bare_film": {"M's_neighbours_Å": "H 1.48, N 1.69, N 1.72, N 1.78", "X's_neighbours_Å": "Si 1.48", "distances_Å": {"M–X": 1.48}, "Bader_charges": {"M": 3.0, "X": -0.68}, "gap_at_Γ_eV": {"r²SCAN+rVV10": 4.0, "PBE0-D3(BJ)": 5.73}}, "before the top": {"distances_Å": {"M–X": 1.48, "M–Y": 6.95, "Y–H": 0.75, "X–H": 5.19}, "Bader_charges": {"M": 3.0, "X": -0.68, "Y": 0.01, "H": -0.01}, "Y's_neighbours_Å": "H 0.75", "gap_at_Γ_eV": {"r²SCAN+rVV10": 4.13, "PBE0-D3(BJ)": 5.85}}, "top": {"distances_Å": {"M–X": 1.72, "M–Y": 2.25, "Y–H": 1.19, "X–H": 0.9}, "Bader_charges": {"M": 3.03, "X": -0.33, "Y": -0.57, "H": 0.15}, "other_bonds_changed": {"made": {"Si–H(Y)": 1, "Si–N": 1}}, "gap_at_Γ_eV": {"r²SCAN+rVV10": 4.16, "PBE0-D3(BJ)": 5.95}}, "products": {"distances_Å": {"M–Y": 1.48}, "Bader_charges": {"M": 3.0, "Y": -0.68}, "Y's_neighbours_Å": "Si 1.48", "gap_at_Γ_eV": {"r²SCAN+rVV10": 4.0, "PBE0-D3(BJ)": 5.73}}, "atoms_about_M_at_the_top_Å": "Si(M) 0.00 0.00 0.00; N -0.11 0.58 -1.54; N 1.11 1.05 0.72; H(X) -1.40 0.57 0.82; N 0.01 -1.67 0.45; H(H) -1.79 -0.03 0.27; H -0.78 0.03 -2.09; H(Y) -1.99 -0.93 -0.49; Si 1.66 0.67 2.28; Si -1.63 -2.44 0.06; Si 1.29 -2.13 1.63; N -1.42 -1.20 3.12; N -0.90 2.87 2.11; N -1.36 -0.87 -3.42; N -2.11 -3.04 -1.60; N -3.28 -2.20 1.04; H -3.31 0.53 2.77; H -4.11 -0.95 -2.31", "rates": {"25 °C": {"log10_prefactor_per_s": 9.4, "log10_rate_once_there_per_s": -22.1, "log10_rate_at_1_bar_per_s": -23.4, "its_range_over_the_methods": [-24.9, -21.8], "free_energy_of_reaction_eV": 0.0}, "400 °C": {"log10_prefactor_per_s": 9.4, "log10_rate_once_there_per_s": -4.5, "log10_rate_at_1_bar_per_s": -6.9, "its_range_over_the_methods": [-7.5, -6.1], "free_energy_of_reaction_eV": 0.0}, "900 °C": {"log10_prefactor_per_s": 9.2, "log10_rate_once_there_per_s": 1.2, "log10_rate_at_1_bar_per_s": -1.2, "its_range_over_the_methods": [-1.6, -0.8], "free_energy_of_reaction_eV": 0.0}}}}], "run_times": ["r²SCAN+rVV10 relaxation of the film alone, in VASP, 5 runs (132 atoms): 137 to 334 s each on 16 vCPUs (AMD EPYC, Intel Xeon).", "a search for the reaction's paths with the learned potential PET-MAD and D3(BJ), 5 runs (134 atoms): 1,513 to 4,169 s each on 8 vCPUs (AMD EPYC, Intel Xeon).", "r²SCAN+rVV10 search for the saddle and its two sides, in VASP, with the learned potential PET-MAD choosing the steps, 6 runs (134 atoms): 1,389 to 2,622 s each on 16 vCPUs (AMD EPYC).", "r²SCAN+rVV10 relaxation of the products, in VASP, with the learned potential PET-MAD choosing the steps, 12 runs (132 atoms): 113 to 349 s each on 16 vCPUs (AMD EPYC, Intel Xeon).", "single points in r²SCAN+rVV10, then rev-vdW-DF2, then r²SCAN, then PBE0-D3(BJ), in VASP, 23 runs (2 to 134 atoms): 162 to 1,576 s each on 16 vCPUs (AMD EPYC, Intel Xeon).", "r²SCAN+rVV10 vibrations of the reacting atoms, by finite differences, in VASP, 24 runs (132 to 134 atoms): 399 to 2,556 s each on 16 vCPUs (AMD EPYC, Intel Xeon).", "r²SCAN+rVV10 single points with no spin, opposed spins and as a triplet, in VASP, 12 runs (132 to 134 atoms): 364 to 1,484 s each on 16 vCPUs (AMD EPYC, Intel Xeon).", "r²SCAN+rVV10 relaxation of the film once the gas is taken out, in VASP, with the learned potential PET-MAD choosing the steps, 6 runs (132 atoms): 149 to 291 s each on 16 vCPUs (AMD EPYC, Intel Xeon).", "r²SCAN+rVV10 relaxation and vibrations of the free gas, in VASP (2 atoms): 198 s on 16 vCPUs (AMD EPYC)."]}